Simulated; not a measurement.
{"formula": "Sr2Pt4AlGe3", "space_group": "P-4m2", "property": "plasma frequency and Fermi velocity", "method": {"name": "r²SCAN", "program": "The DFT code and BoltzTraP2 26.3.1", "known_error": "In our tests on 28 metals, its plasma frequencies missed the measured ones by 13% in the median and were mostly too high, most of all in the magnets Fe and FeSn, at 1.7 and 2.6 times the measured."}, "notes": ["BoltzTraP2 interpolated the bands from 660 irreducible k-points. The sums over the Fermi surface are at 300 K, without spin–orbit coupling. The plasma frequency is Drude's, unscreened. All electrons are taken to have one mean free path λ, which isn't calculated. Correlations that make electrons heavier are left out."], "structure": {"cell": {"a": 4.349, "c": 10.359}, "sites": [["Sr", "2g", 0, 0.5, 0.2496], ["Pt", "1a", 0, 0, 0], ["Pt", "1b", 0.5, 0.5, 0], ["Pt", "2g", 0, 0.5, 0.6276], ["Al", "1c", 0.5, 0.5, 0.5], ["Ge", "1d", 0, 0, 0.5], ["Ge", "2g", 0, 0.5, 0.8722]], "relaxed_in": "r²SCAN", "starting_structure": "a calculated one from the Alexandria database"}, "values": {"plasma_frequency_eV": 4.41, "rms_fermi_velocity_1e5_m_per_s": 5.4, "resistivity_times_mean_free_path_1e-16_ohm_m2": 14.2, "lowest_plasma_frequency_eV": 2.48, "highest_plasma_frequency_eV": 5.11, "resistivity_times_mean_free_path_along_best_axis_1e-16_ohm_m2": 10.6, "resistivity_times_mean_free_path_along_worst_axis_1e-16_ohm_m2": 43.7}, "ground_state": {"method": "r²SCAN", "program": "dft", "energy_above_hull_meV_per_atom": 42, "magnetic_order": "none"}, "notes_on_the_results": {"notes": ["The plasma frequency is 5.11 eV in the ab plane and 2.48 along c, with a root mean square of 4.41. On their own k-mesh, these sums have 0.50 states per eV and atom at the Fermi level.", "The resistivity times λ is 10.6 × 10⁻¹⁶ Ω m² in the ab plane and 43.7 along c, with a harmonic mean of 14.2."]}, "run_times": {"this_property": ["r²SCAN single point with band energies (10 atoms, 256 k-points, bands at 50 k-points): 29 s on 4 vCPUs (AMD EPYC).", "r²SCAN single point with band energies, 6 runs (10 atoms, 256 k-points): from 16 s (bands at 115 k-points) to 43 s (bands at 320 k-points) on 16 vCPUs (AMD EPYC), summing to 3.0 min.", "BoltzTraP2, band interpolation and Boltzmann transport, 4 runs (10 atoms, 8 bands): from 5 s (50 irreducible k-points) to 10 s (660 irreducible k-points) on 4 vCPUs (AMD EPYC), summing to 28 s.", "Together these used 52 vCPU-minutes."]}}